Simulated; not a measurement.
{"formula": "MnNi4Rh", "space_group": "C2/m", "property": "magnetic ground state among collinear orders", "method": {"name": "r²SCAN", "program": "dft", "known_error": "On metals of V to Ni other than oxides and halides in our tests, it told rightly whether a magnet has a net moment or is an antiferromagnet in 82 of 96, made strong magnets' net moments 14% too large on average, and gave moments to 13 of 22 that have no magnetic order. Its competing phases and elements may have used any of our builds. Put on one zero, their energies agreed within 0.13 meV per atom in nine of ten, but about one magnetic run in fifty ended in another state."}, "notes": ["The moments are spins alone, and a site's is that within a sphere whose radius is about 0.4 of its atom's shortest bond.", "A label such as Ni1 counts that element's sites, in the structure's order.", "Moments that are too large can reverse the polarisation's sign, as they do in iron.", "In our tests r²SCAN made most magnetic metals' net moments too large, a few by over half. A weak moment can be several times too large, and even a large one may not be real."], "caution": "Some of these results are doubtful; see the notes after them.", "values": {"magnetic_order": "ferromagnetic", "kind_of_order_is_decided_in_this_method": true, "net_moment_μB_per_formula_unit": 7.33, "magnetisation_T": 1.22, "site_moments_μB": {"Mn": 3.64, "Ni1": 0.83, "Ni2": 0.89, "Ni3": 0.78, "Rh": 0.67}, "spin_polarisation_at_fermi_level_percent": -39, "list_of_orders": [{"order": "parallel spins", "energy_meV_per_magnetic_atom": 0}, {"order": "spins opposed in all of the Mn–Mn pairs at 2.71 Å, all at 4.27 Å and none at 4.44 Å", "energy_meV_per_magnetic_atom": 37}, {"order": "spins opposed in none of the Mn–Mn pairs at 2.71 Å, half at 4.27 Å and half at 4.44 Å", "energy_meV_per_magnetic_atom": 39}, {"order": "spins opposed in all of the Mn–Mn pairs at 2.71 Å, none at 4.27 Å and all at 4.44 Å", "energy_meV_per_magnetic_atom": 63}]}, "structure": {"cell": {"a": 8.799, "b": 5.09, "c": 6.267, "beta": 91.27}, "sites": [["Mn", "4i", 0.0942, 0, 0.3313], ["Ni", "4g", 0, 0.2525, 0], ["Ni", "4i", 0.2495, 0, 0.9969], ["Ni", "8j", 0.1606, 0.2456, 0.68], ["Rh", "4i", 0.4104, 0, 0.6609]], "relaxed_in": "r²SCAN", "starting_structure": "a calculated one from the Alexandria database"}, "ground_state": {"method": "r²SCAN", "program": "dft", "energy_above_hull_meV_per_atom": 45}, "notes_on_the_results": {"notes": ["By their coarse meshes of k-points, the list's energies can be several meV off.", "The polarisation is averaged over about 0.1 eV, and is negative since it favours the minority spin.", "This is the lowest state found from 14 collinear starts. The list's distances and energies, per Mn or Ni atom, are from rougher runs with fewer k-points, on the structure relaxed from parallel spins. With the two compared states relaxed and with the full k-points, the best other state lies 33 meV per Mn or Ni atom higher. The list leaves out further states, from +65 up."]}}